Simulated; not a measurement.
{"material": "amorphous Ge₄₉In₁₄Se₃₇", "family": "infrared chalcogenide glasses", "design": {"base": "Ge", "second": "Se", "second_percent": 37, "third": "In", "third_percent": 14, "fourth": null, "fourth_percent": 0}, "nominal_atomic_percent": {"Ge": 49.0, "In": 14.0, "Se": 37.0}, "method": "One cell of this glass, which learned potentials quenched from the melt and DFT then relaxed. One cell's values scatter about the glass's. The melts were cooled under a load, which was chosen to bring six trial glasses near their measured densities. So fast a quench leaves more disorder than a real glass has, and the composition may really crystallise or unmix. VASP then calculated the cells in r²SCAN+rVV10 at one k-point, without spin. A cell counts as relaxed if no force is over 0.15 eV/Å. A learned potential proposes how the ions follow a strain or a field, and directions in which it slides are pinned. That can leave one cell's modulus a fifth too high. The moduli are Voigt's averages, an upper bound. Neighbours are counted within 0.4 Å of the sum of their covalent radii but not across four-membered rings, and their means are over the atoms. The mean bond length averages each kind of bond's median. The formation energy is from the elements' crystals and molecules, whose runs had their own cutoff and k-meshes, with no correction. The electrons' responses are plain r²SCAN's. The spectrum is of independent electrons on a finer mesh, with the empty bands raised by HSE06's shift. Tauc's line is fitted where α is 100,000 to 400,000 per cm. The index is at 1550 nm, from that spectrum alone. The index leaves out the defects' absorption, below the Tauc gap or under 0.25 eV in r²SCAN. A nearly gapless cell's index can be a fifth from the others'.", "check_against_measurements": {"summary": "Against measurements on chalcogenide films and glasses, this method's mean error, and its root-mean-square error in a change, were: density 3% low and 4% (32 cases, and 1 with no value); Young's modulus 14% low and 20% (32 cases); index 7% high and 11% (18 cases); dielectric constant κ 4% high and 24% (8 cases, and 2 with no value); Tauc gap 22% low and 29% (27 cases). Over amorphous materials of all sorts, they were 1% high and 2% for 50 bond lengths, and 1% high and 13% for 53 coordination numbers. Between like materials the Tauc gap did no better than predicting no change. There were too few cases to judge dielectric constant κ. No formation energy or thermal conductivity was compared.", "properties": {"density": {"bar": "met", "least_change_taken_as_resolved": "10%"}, "Young's modulus": {"bar": "missed, with an error in a change of 20%, against a bar of 13% and 44% for predicting no change", "least_change_taken_as_resolved": "22%"}, "refractive index": {"bar": "missed, with an error in a change of 11%, against a bar of 3.5% and 22% for predicting no change", "least_change_taken_as_resolved": "13%"}, "mean bond length": {"bar": "missed, with an error in a change of 2.7% among films, against a bar of 2% and 22% for predicting no change", "least_change_taken_as_resolved": "4%"}, "mean coordination number": {"bar": "missed, with an error in a change of 13% (15% among films), against a bar of 10% and 69% for predicting no change", "least_change_taken_as_resolved": "17%"}}, "failed": {"Tauc gap, between like materials": "an error in a change of 29%, against a bar of 9% and 24% for predicting no change"}}, "atoms_in_the_cell": {"Ge": 49, "In": 14, "Se": 37}, "density_g_per_cm3": 5.178, "youngs_modulus_gpa": 41.558, "mean_coordination": 3.6, "mean_bond_length_angstrom": 2.573, "formation_energy_ev_per_atom": -0.15, "bulk_modulus_gpa": 34.186, "shear_modulus_gpa": 16.016, "failures": [], "structure_from_the_learned_potential": {"cubic_cell_side_angstrom": 13.757, "positions_angstrom": {"Ge": [[0.714, 2.902, 7.676], [9.229, 4.65, 7.145], [3.751, 13.264, 9.132], [4.781, 1.429, 7.861], [9.063, 0.449, 1.279], [4.618, 2.141, 1.768], [6.747, 10.998, 8.837], [6.648, 8.513, 5.276], [6.101, 6.979, 8.716], [1.021, 7.812, 11.729], [0.771, 6.858, 6.807], [10.734, 6.997, 10.003], [3.229, 9.202, 8.854], [1.573, 12.501, 12.321], [12.787, 8.786, 4.004], [10.106, 7.053, 2.196], [2.692, 5.422, 0.494], [0.997, 9.388, 9.858], [12.969, 4.583, 12.247], [3.754, 13.658, 11.69], [12.484, 5.164, 9.896], [1.714, 4.155, 12.28], [2.843, 7.818, 13.422], [4.454, 11.198, 8.001], [0.591, 1.436, 9.633], [7.499, 4.986, 8.943], [10.207, 0.138, 3.601], [4.234, 7.411, 10.249], [5.986, 3.61, 10.444], [8.965, 7.41, 13.731], [4.31, 4.527, 2.181], [2.272, 9.686, 1.297], [0.424, 11.68, 10.319], [12.787, 6.547, 5.098], [0.844, 5.241, 8.58], [2.458, 2.013, 11.166], [13.326, 8.545, 8.074], [3.018, 7.852, 6.778], [10.838, 8.431, 7.919], [9.146, 8.095, 4.319], [11.048, 3.716, 8.507], [10.416, 6.738, 6.041], [10.731, 10.054, 4.611], [4.458, 11.459, 5.482], [13.231, 4.993, 3.258], [11.13, 10.946, 6.984], [3.326, 9.347, 4.866], [1.266, 9.786, 3.577], [2.156, 5.932, 10.575]], "In": [[5.684, 0.983, 13.383], [7.425, 1.17, 8.111], [6.009, 10.19, 2.271], [13.096, 12.672, 1.603], [8.343, 3.615, 3.243], [9.209, 2.849, 11.77], [0.638, 2.626, 3.59], [10.894, 0.204, 6.59], [8.267, 11.553, 12.85], [12.856, 6.963, 13.412], [4.094, 2.48, 5.516], [6.6, 6.289, 13.337], [12.228, 0.737, 11.121], [3.393, 13.035, 3.504]], "Se": [[11.931, 8.544, 1.604], [3.232, 4.65, 4.303], [6.985, 12.873, 1.075], [4.848, 6.256, 6.813], [6.414, 5.692, 2.176], [6.364, 11.365, 11.151], [6.739, 11.083, 4.675], [0.831, 12.144, 3.793], [5.156, 4.29, 12.564], [5.62, 1.199, 3.741], [12.189, 1.251, 2.613], [6.95, 1.434, 10.945], [13.553, 10.431, 6.623], [11.59, 2.726, 12.907], [2.35, 1.321, 1.955], [4.743, 8.12, 3.363], [11.872, 11.998, 10.295], [10.272, 13.17, 13.161], [8.573, 2.572, 6.094], [10.167, 1.666, 9.441], [3.952, 11.481, 1.219], [10.724, 11.646, 2.689], [10.644, 8.305, 12.083], [12.327, 2.987, 6.599], [3.891, 3.158, 9.318], [8.357, 12.471, 7.914], [8.838, 5.431, 10.886], [1.558, 1.494, 5.783], [8.226, 9.582, 0.88], [0.938, 6.378, 1.882], [5.004, 8.324, 12.41], [11.076, 4.809, 2.163], [7.674, 8.798, 8.331], [0.506, 10.708, 13.72], [1.331, 13.135, 8.522], [0.23, 0.468, 13.218], [8.101, 2.55, 0.495]]}}, "structure_relaxed_by_dft": {"cubic_cell_side_angstrom": 13.739, "positions_angstrom": {"Ge": [[0.645, 2.902, 7.719], [9.317, 5.096, 7.198], [3.622, 13.292, 9.106], [4.841, 1.417, 7.911], [9.106, 0.461, 1.173], [4.618, 2.075, 1.895], [6.829, 11.139, 8.586], [6.768, 8.498, 5.381], [6.171, 6.797, 8.626], [1.051, 7.732, 11.707], [0.812, 6.848, 6.817], [10.409, 7.054, 9.926], [3.327, 9.157, 8.811], [1.556, 12.44, 12.344], [12.849, 8.815, 3.934], [10.09, 7.117, 2.274], [2.634, 5.402, 0.546], [1.087, 9.32, 9.847], [12.946, 4.538, 12.114], [3.802, 13.584, 11.72], [12.449, 5.395, 9.851], [1.713, 4.129, 12.253], [2.866, 7.764, 13.389], [4.447, 11.251, 7.984], [0.516, 1.43, 9.686], [7.486, 4.725, 8.87], [10.174, 0.285, 3.549], [4.339, 7.321, 10.181], [5.846, 3.617, 10.638], [8.935, 7.39, 0.034], [4.265, 4.468, 2.233], [2.348, 9.63, 1.293], [0.415, 11.603, 10.329], [12.83, 6.62, 5.095], [0.859, 5.245, 8.605], [2.453, 1.962, 11.149], [13.384, 8.607, 8.027], [3.067, 7.772, 6.75], [10.908, 8.714, 7.982], [9.284, 8.231, 4.44], [11.077, 3.914, 8.445], [10.588, 6.958, 6.143], [10.882, 10.182, 4.619], [4.426, 11.352, 5.45], [13.122, 4.981, 3.3], [11.375, 11.109, 6.941], [3.416, 9.194, 4.797], [1.333, 9.769, 3.58], [2.243, 5.893, 10.557]], "In": [[5.769, 1.1, 13.397], [7.548, 1.704, 8.087], [6.021, 10.1, 2.29], [13.084, 12.671, 1.657], [7.828, 3.013, 3.261], [9.088, 2.687, 11.62], [0.773, 2.727, 3.63], [10.892, 0.315, 6.541], [8.133, 11.557, 12.763], [12.804, 6.872, 13.404], [3.93, 2.558, 5.699], [6.75, 5.82, 13.34], [12.139, 0.665, 11.11], [3.383, 12.979, 3.497]], "Se": [[11.916, 8.592, 1.603], [2.994, 4.61, 4.298], [7.04, 12.85, 1.123], [4.8, 6.08, 6.788], [6.459, 5.456, 2.37], [6.479, 10.874, 10.947], [6.767, 11.013, 4.7], [0.849, 12.132, 3.812], [4.868, 4.029, 12.839], [5.451, 1.078, 3.972], [12.26, 1.285, 2.652], [6.773, 1.289, 10.832], [0.087, 10.459, 6.553], [11.531, 2.754, 12.821], [2.323, 1.314, 1.912], [4.59, 8.027, 3.067], [11.834, 11.865, 10.276], [10.181, 13.135, 12.984], [8.712, 3.071, 5.938], [10.22, 1.763, 9.275], [3.989, 11.474, 1.204], [10.692, 11.711, 2.657], [10.593, 8.296, 12.137], [12.308, 3.11, 6.546], [3.779, 3.133, 9.354], [8.224, 12.75, 7.626], [8.567, 5.268, 11.054], [1.448, 1.442, 5.855], [8.221, 9.602, 0.858], [0.854, 6.373, 1.931], [5.091, 8.045, 12.415], [10.96, 4.837, 2.226], [7.577, 8.821, 7.928], [0.509, 10.664, 0.019], [1.145, 13.08, 8.502], [0.124, 0.37, 13.232], [8.176, 2.589, 0.396]]}}, "run_times": ["melt and quench on a learned NEP in LAMMPS, and an anneal on PET-MAD-S 1.6, 6 runs (100 atoms): 802 to 898 s each on 4 vCPUs (Intel Xeon).", "r²SCAN+rVV10 relaxation in VASP, 6 runs (100 atoms): 557 to 2,089 s each on 16 vCPUs (AMD EPYC).", "r²SCAN response to a field in VASP, 3 runs (100 atoms): 1,147 to 3,859 s each on 16 vCPUs (AMD EPYC, Intel Xeon).", "r²SCAN+rVV10 force constants in VASP, 3 runs (100 atoms): 408 to 1,097 s each on 16 vCPUs (AMD EPYC, Intel Xeon).", "r²SCAN+rVV10 elastic constants in VASP, 6 runs (100 atoms): 506 to 2,665 s each on 16 vCPUs (AMD EPYC, Intel Xeon).", "HSE06 levels in VASP, 4 runs (100 atoms): 134 to 268 s each on 16 vCPUs (AMD EPYC, Intel Xeon).", "r²SCAN optical spectrum in VASP, 4 runs (100 atoms): 305 to 559 s each on 16 vCPUs (AMD EPYC, Intel Xeon).", "r²SCAN response to a field in VASP, with no result: 12,555 s on 16 vCPUs (AMD EPYC)."]}